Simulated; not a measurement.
{"series": "Permittivity and gap: perovskite SrTiO₃ with 1 Zr for Ti in 4 formula units, as a (hkl) film at −2% biaxial strain", "what_changes": "the film's plane", "about": "These values are gathered from the members' own records, and the series may have further members that aren't given here. A pair of members is compared in the methods that have both. The methods disagree on it if two put it in opposite orders, each by more than any stated margin, and it's otherwise too close to tell if one is within that margin. Signs are counted likewise. A percentage is null where the mean size is within the margin. Agreement between methods doesn't show that they're right.", "quantities": [{"quantity": "1000 over the static permittivity normal to the film", "methods_and_checks": ["DFT in VASP at 0 K, in small ordered cells, from structures that the learned potential PET-MAD proposed. Each functional has its own relaxations. A ferroelectric cell's permittivity is that of one frozen domain. So a dopant or strain that makes it more polar can lower it here, and yet raise it at room temperature, by bringing the Curie point nearer. No such permittivity has a check against measurements. Of the checks against measurements that bear on such cells, r²SCAN+rVV10 passed 2 and missed 4, as the members' records say. It missed the check of changes with doping and alloying. A doped cell is one arrangement in one shape of cell, either of which can decide the sign of a change. Undoped SrTiO₃ is slightly ferroelectric here in r²SCAN+rVV10 and PBEsol, but not in the LDA, so a change that undoes this can raise its permittivity. The real crystal isn't polar even when cold, because of its ions' quantum motion, which is left out here."], "members": [{"member": "(001)", "note": "By formal charges, its ions' shifts give a polarisation in µC/cm² of 11.9 in r²SCAN+rVV10, 12.3 in PBEsol and 10.8 in the LDA. Its own record lists a doubt.", "r²SCAN+rVV10": 24.5, "PBEsol": 23.6, "LDA": 24.0}, {"member": "(110)", "note": "By formal charges, its ions' shifts give a polarisation in µC/cm² of 9.4 in r²SCAN+rVV10, 10.4 in PBEsol and 7.2 in the LDA. Its own record lists a doubt.", "r²SCAN+rVV10": 15.4, "PBEsol": 15.1, "LDA": 10.8}, {"member": "(111)", "note": "By formal charges, its ions' shifts give a polarisation in µC/cm² of 7.5 in r²SCAN+rVV10, 8.6 in PBEsol and 6.1 in the LDA. Its own record lists a doubt.", "r²SCAN+rVV10": 4.2, "PBEsol": 3.5, "LDA": 5.0}], "agreement": {"margin": 0.4, "all methods": {"on_each_member's_sign": {"agree": 3, "disagree": 0}, "on_each_pair's_order": {"agree": 3, "disagree": 0}}, "PBEsol against r²SCAN+rVV10": {"on_each_member's_sign": {"agree": 3, "disagree": 0}, "on_each_pair's_order": {"agree": 3, "disagree": 0}, "mean_difference": -0.633, "mean_absolute_difference_as_percent_of_the_mean_size": 4.3, "mean_absolute_difference_in_changes_between_members_as_percent_of_their_mean_size": 3.0}, "LDA against r²SCAN+rVV10": {"on_each_member's_sign": {"agree": 3, "disagree": 0}, "on_each_pair's_order": {"agree": 3, "disagree": 0}, "mean_difference": -1.43, "mean_absolute_difference_as_percent_of_the_mean_size": 13.4, "mean_absolute_difference_in_changes_between_members_as_percent_of_their_mean_size": 26.6}}}, {"quantity": "1000 over the mean static permittivity", "methods_and_checks": ["DFT in VASP at 0 K, in small ordered cells, from structures that the learned potential PET-MAD proposed. Each functional has its own relaxations. A ferroelectric cell's permittivity is that of one frozen domain. So a dopant or strain that makes it more polar can lower it here, and yet raise it at room temperature, by bringing the Curie point nearer. No such permittivity has a check against measurements. Of the checks against measurements that bear on such cells, r²SCAN+rVV10 passed 2 and missed 4, as the members' records say. It missed the check of changes with doping and alloying. A doped cell is one arrangement in one shape of cell, either of which can decide the sign of a change. Undoped SrTiO₃ is slightly ferroelectric here in r²SCAN+rVV10 and PBEsol, but not in the LDA, so a change that undoes this can raise its permittivity. The real crystal isn't polar even when cold, because of its ions' quantum motion, which is left out here."], "members": [{"member": "(001)", "note": "By formal charges, its ions' shifts give a polarisation in µC/cm² of 11.9 in r²SCAN+rVV10, 12.3 in PBEsol and 10.8 in the LDA. Its own record lists a doubt.", "r²SCAN+rVV10": 11.8, "PBEsol": 8.9, "LDA": 13.3}, {"member": "(110)", "note": "By formal charges, its ions' shifts give a polarisation in µC/cm² of 9.4 in r²SCAN+rVV10, 10.4 in PBEsol and 7.2 in the LDA. Its own record lists a doubt.", "r²SCAN+rVV10": 7.3, "PBEsol": 8.7, "LDA": 6.7}, {"member": "(111)", "note": "By formal charges, its ions' shifts give a polarisation in µC/cm² of 7.5 in r²SCAN+rVV10, 8.6 in PBEsol and 6.1 in the LDA. Its own record lists a doubt.", "r²SCAN+rVV10": 5.3, "PBEsol": 4.2, "LDA": 6.1}], "agreement": {"margin": 0.3, "all methods": {"on_each_member's_sign": {"agree": 3, "disagree": 0}, "on_each_pair's_order": {"agree": 2, "disagree": 0, "too_close_to_tell": 1}}, "PBEsol against r²SCAN+rVV10": {"on_each_member's_sign": {"agree": 3, "disagree": 0}, "on_each_pair's_order": {"agree": 2, "disagree": 0, "too_close_to_tell": 1}, "mean_difference": -0.867, "mean_absolute_difference_as_percent_of_the_mean_size": 22.1, "mean_absolute_difference_in_changes_between_members_as_percent_of_their_mean_size": 66.2}, "LDA against r²SCAN+rVV10": {"on_each_member's_sign": {"agree": 3, "disagree": 0}, "on_each_pair's_order": {"agree": 3, "disagree": 0}, "mean_difference": 0.567, "mean_absolute_difference_as_percent_of_the_mean_size": 11.9, "mean_absolute_difference_in_changes_between_members_as_percent_of_their_mean_size": 32.3}}}, {"quantity": "the permittivity between fields of ±1 MV/cm normal to the film", "methods_and_checks": ["DFT in VASP at 0 K, in small ordered cells, from structures that the learned potential PET-MAD proposed. Each functional has its own relaxations. Of the checks against measurements that bear on such cells, r²SCAN+rVV10 passed none and missed 1, as the members' records say. A doped cell is one arrangement in one shape of cell, either of which can decide the sign of a change."], "members": [{"member": "(001)", "note": "Its own record lists a doubt.", "r²SCAN+rVV10": 40.9, "PBEsol": 42.4, "LDA": 42.0}, {"member": "(110)", "note": "The field switches it in r²SCAN+rVV10 and the LDA. Its own record lists a doubt.", "r²SCAN+rVV10": 218.0, "PBEsol": 75.1, "LDA": 198.0}, {"member": "(111)", "note": "The field switches it in every functional. Its own record lists a doubt.", "r²SCAN+rVV10": 207.0, "PBEsol": 157.0, "LDA": 174.0}], "agreement": {"margin": 4.7, "all methods": {"on_each_member's_sign": {"agree": 3, "disagree": 0}, "on_each_pair's_order": {"agree": 2, "disagree": 1}}, "PBEsol against r²SCAN+rVV10": {"on_each_member's_sign": {"agree": 3, "disagree": 0}, "on_each_pair's_order": {"agree": 2, "disagree": 1}, "mean_difference": -63.8, "mean_absolute_difference_as_percent_of_the_mean_size": 41.7, "mean_absolute_difference_in_changes_between_members_as_percent_of_their_mean_size": 81.5}, "LDA against r²SCAN+rVV10": {"on_each_member's_sign": {"agree": 3, "disagree": 0}, "on_each_pair's_order": {"agree": 3, "disagree": 0}, "mean_difference": -17.3, "mean_absolute_difference_as_percent_of_the_mean_size": 11.6, "mean_absolute_difference_in_changes_between_members_as_percent_of_their_mean_size": 19.3}}}, {"quantity": "the gap, in eV", "methods_and_checks": ["DFT in VASP at 0 K, in small ordered cells, from structures that the learned potential PET-MAD proposed. Each functional has its own relaxations, but for the hybrids and any G₀W₀, which are on the r²SCAN+rVV10 structures. Of the checks against measurements that bear on such cells, HSE06 passed 1 and missed none, as the members' records say. A doped cell is one arrangement in one shape of cell, either of which can decide the sign of a change."], "members": [{"member": "(001)", "note": "Its own record lists a doubt.", "r²SCAN+rVV10": 2.52, "PBEsol": 2.14, "LDA": 2.17, "HSE06": 3.66, "dielectric-dependent hybrid": 3.73}, {"member": "(110)", "note": "Its own record lists a doubt.", "r²SCAN+rVV10": 2.78, "PBEsol": 2.42, "LDA": 2.28, "HSE06": 3.93, "dielectric-dependent hybrid": 4.0}, {"member": "(111)", "note": "Its own record lists a doubt.", "r²SCAN+rVV10": 2.52, "PBEsol": 2.15, "LDA": 2.1, "HSE06": 3.65, "dielectric-dependent hybrid": 3.71}], "agreement": {"margin": 0.02, "all methods": {"on_each_member's_sign": {"agree": 3, "disagree": 0}, "on_each_pair's_order": {"agree": 2, "disagree": 0, "too_close_to_tell": 1}}, "PBEsol against r²SCAN+rVV10": {"on_each_member's_sign": {"agree": 3, "disagree": 0}, "on_each_pair's_order": {"agree": 2, "disagree": 0, "too_close_to_tell": 1}, "mean_difference": -0.37, "mean_absolute_difference_as_percent_of_the_mean_size": 14.2, "mean_absolute_difference_in_changes_between_members_as_percent_of_their_mean_size": 7.7}, "LDA against r²SCAN+rVV10": {"on_each_member's_sign": {"agree": 3, "disagree": 0}, "on_each_pair's_order": {"agree": 2, "disagree": 0, "too_close_to_tell": 1}, "mean_difference": -0.423, "mean_absolute_difference_as_percent_of_the_mean_size": 16.2, "mean_absolute_difference_in_changes_between_members_as_percent_of_their_mean_size": 57.7}, "HSE06 against r²SCAN+rVV10": {"on_each_member's_sign": {"agree": 3, "disagree": 0}, "on_each_pair's_order": {"agree": 2, "disagree": 0, "too_close_to_tell": 1}, "mean_difference": 1.14, "mean_absolute_difference_as_percent_of_the_mean_size": 43.7, "mean_absolute_difference_in_changes_between_members_as_percent_of_their_mean_size": 7.7}, "dielectric-dependent hybrid against r²SCAN+rVV10": {"on_each_member's_sign": {"agree": 3, "disagree": 0}, "on_each_pair's_order": {"agree": 2, "disagree": 0, "too_close_to_tell": 1}, "mean_difference": 1.21, "mean_absolute_difference_as_percent_of_the_mean_size": 46.3, "mean_absolute_difference_in_changes_between_members_as_percent_of_their_mean_size": 11.5}}}]}